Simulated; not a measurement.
{"formula": "KAuThSe3", "space_group": "Cmcm", "property": "refractive index and optical absorption", "method": {"name": "r²SCAN+rVV10 by independent particles, moved to HSE06's gap, without excitons, local fields, phonons or spin–orbit coupling", "program": "dft", "known_error": "In our tests on 54 crystals with direct gaps over 1.2 eV, it missed the refractive index measured below the gap by 3% on average, while Abbe numbers were about a quarter too high, and absorption near the edge was often only half the measured."}, "notes": ["If p, d or f levels of Au form a band edge, spin–orbit coupling mixes them, which can shrink the spread between polarisations.", "The onsets share the error of HSE06's gap. In our tests on 150 semiconductors to which it gave 1 to 4 eV, HSE06 missed the measured gap by 0.3 eV on average, and was up to about 1 eV too narrow in ionic ones.", "The remaining notes are on the crystal's structure and ground state.", "The gap in r²SCAN+rVV10 is typically 20 to 30% too narrow, by our tests."], "caution": "Some of these results are doubtful; see the notes after them.", "structure": {"cell": {"a": 4.243, "b": 14.418, "c": 10.884}, "sites": [["K", "4c", 0, 0.2488, 0.25], ["Au", "4c", 0, 0.5382, 0.25], ["Th", "4a", 0, 0, 0], ["Se", "4c", 0, 0.9236, 0.25], ["Se", "8f", 0, 0.3643, 0.5506]], "relaxed_in": "r²SCAN+rVV10", "starting_structure": "a calculated one from the Open Quantum Materials Database"}, "values": {"refractive_index_at_long_wavelengths": 2.57, "electronic_permittivity": 6.61, "refractive_index_at_589_nm": 2.8, "refractive_index_at_589_nm_by_polarisation": {"along a": 2.89, "along b": 2.63, "along c": 2.87}, "birefringence_at_long_wavelengths": 0.199, "birefringence_at_589_nm": 0.263, "abbe_number": null, "onset_of_direct_absorption_at_1_per_μm_eV": 2.57, "onset_above_band_gap_eV": 0.18, "onset_of_direct_absorption_at_10_per_μm_eV": 3.2, "direct_absorption_at_589_nm_per_μm": 0, "efficiency_of_an_ideal_solar_cell_0.5_μm_thick_by_direct_absorption_percent": 10.9}, "ground_state": {"method": "r²SCAN+rVV10", "program": "dft", "energy_above_hull_meV_per_atom": 7, "magnetic_order": "none"}, "notes_on_the_results": {"notes": ["Every transition is moved up by 0.50 eV, which makes the least direct gap 2.42 eV, as in HSE06. The band gap in HSE06 is 2.39 eV, and without phonons nothing is absorbed between the two.", "The transition across r²SCAN+rVV10's least direct gap, at Γ, is allowed: its Kane energy 2|p|²/m is 1.57 eV, as a mean over polarisations (4.7 along a, 0.00 along b and 0.00 along c).", "Some polarisation reaches 1 per μm at 2.45 eV, and at 2.92 eV all of them do, a spread of 0.47 eV. By axis, it is first reached at 2.45 eV along a, 2.70 eV along b and 2.92 eV along c.", "Up to 9 eV, the mean ε₂, smoothed by 0.1 eV, has peaks of 11 at 4.1 eV, 8.0 at 4.9 eV and 8.0 at 7.7 eV.", "The mean index rises by 0.2506 from 656 to 486 nm, for an Abbe number of 7.2, which doesn't count, since the crystal absorbs at or near those wavelengths.", "Sunlight (AM1.5G) offers 7.6 mA/cm² above the band gap of 2.39 eV, of which a film 500 nm thick on a mirror, with no reflection at its front, absorbs 5.7. With only the radiative loss of a perfect absorber with that gap, a film's efficiency would be 10.9%.", "Spin–orbit coupling, which is left out, narrows the least direct gap by 0.08 eV, and may move the onsets by as much."]}, "run_times": {"this_property": ["HSE06 single point with band energies (12 atoms, 48 k-points, bands at 1 k-point): 45 s on 16 vCPUs (Intel Xeon).", "r²SCAN+rVV10 single point with independent-particle optics (12 atoms, 81 k-points, 172 bands, k·p interpolation between the k-points): 2.2 min on 4 vCPUs (Intel Xeon).", "r²SCAN+rVV10 single point with independent-particle optics (12 atoms, 81 k-points, 1 k-point for the optics, 47 empty bands): 39 s on 4 vCPUs (Intel Xeon).", "Together these used 23 vCPU-minutes."]}}